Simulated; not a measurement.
{"guest": "H", "face": "C49-TiSi₂(021)", "about": "H in place of Si, from the face inwards. That bears on whether it gathers at the face of a growing film of TiSi2, or is buried in it. The face was cut from the crystal with a = 3.54, b = 13.59, c = 3.57 Å, with Si outermost. By rev-vdW-DF2's static energies this ending would take up more Si even at the film's Si-poor limit, so the real face would probably be partly covered.", "method": "Plane-wave PAW DFT in VASP 6.6.1, with its usual datasets at 450 eV. rev-vdW-DF2 made the structures, from the proposals of the learned potential PET-MAD. RPBE, BEEF-vdW and r²SCAN+rVV10 are single points on those, with all lengths scaled to each one's own lattice. The face is an ideal one, in a small cell with no other defect, and energies are electronic unless they say otherwise. The slab is Ti24Si48, 11.8 Å thick with its lowest 24 atoms held, in a cell of 0.81 nm² by 25.3 Å. Its k-mesh is 2×2 shifted for structures and 4×4 shifted for energies, which are extrapolated from a Gaussian smearing of 0.2 eV, and have a dipole correction. The slab's runs have no spin, and each state was tested for a magnet from one start in rev-vdW-DF2. Against rev-vdW-DF2's, lengths are +0.8% in RPBE, -0.1% in BEEF-vdW, -0.4% in r²SCAN+rVV10. The guest is counted from ½ H2, in the gas, and the atom that it replaces from solid Si, which needn't be in equilibrium with this compound.", "search": "One Si atom was replaced in each of 4 of its planes, which belong to 2 unlike sublattices. Energies are compared within each. At each site, PET-MAD relaxed 32 starts up to 1.5 Å off the site, and DFT the lowest one or two that stayed within 2.4 Å of it and left the other atoms on theirs. Any structure in which whole planes of the film had slid was set aside, even if lower, since these values are for the unfaulted film. The guest may be lower between the atoms, on top of the face, or where a neighbour has filled the site, none of which is sought here, and nor is any barrier.", "known_errors": ["Our check against measurements, mostly quoted ones, had only lone atoms in pure metals, with no halogen and only two on a lattice site. It added the interstitials' zero-point energies. For the deepest H's energy against the enthalpy of solution in the bulk, in 14 cases (H), rev-vdW-DF2 was off by a mean 0.11 eV (24% of their mean size), and by 21% in the changes between them, which met our mark. The first figure is 42% in RPBE, 52% in BEEF-vdW and 23% in r²SCAN+rVV10. For the face's state against the deepest, beside the enthalpy of segregation, in 15 cases (C, S, Si and H), rev-vdW-DF2 was off by a mean 0.29 eV (23% of their mean size), and by 56% in the changes between them, which missed our mark. The first figure is 25% in RPBE, 25% in BEEF-vdW and 30% in r²SCAN+rVV10. Those on a lattice site were off by 0.70 eV (50%) and 0.75 eV (79%), against measurements that we had marked beforehand as weak.", "In random samples, the differences between a case's states and tops moved by a mean 0.01 eV (1% of their mean size) and at most 0.10 eV, in 174 cases, with two more k-points each way in rev-vdW-DF2. Lone atoms' formation energies then moved by a mean 0.01 eV (1% of their mean size) and at most 0.14 eV, in 171 cases. The Bader charges' grid wasn't tested.", "Our DFT code, a second code with its own datasets, differed on the energies between states and tops by a mean 0.02 eV (1% of their mean size) and at most 0.14 eV, in 122 cases, and in r²SCAN+rVV10 by a mean 0.02 eV (1% of their mean size) and at most 0.15 eV, in 122 cases. It didn't repeat the formation energies.", "On lattice sites, a larger slab moved those differences in rev-vdW-DF2 by a mean 0.11 eV (13% of their mean size) and at most 0.53 eV, in 18 cases, and the formation energies by a mean 0.09 eV (5% of their mean size) and at most 0.59 eV, in 20 cases.", "Between the atoms, a larger slab moved those differences in rev-vdW-DF2 by a mean 0.08 eV (4% of their mean size) and at most 0.37 eV, in 9 cases, and the formation energies by a mean 0.05 eV (4% of their mean size) and at most 0.20 eV, in 9 cases.", "With three times the starts, on the same potential, 1 of 119 states and 1 of 15 tops were new or over 0.05 eV lower."], "sites": [{"site_under_the_outermost_atoms_Å": 0.0, "sublattice": "A", "the_guest_lies": "at the side of the vacancy, whose own cost these energies include", "formation_energy_eV": {"rev-vdW-DF2": 0.06, "RPBE": 0.09, "BEEF-vdW": 0.09, "r²SCAN+rVV10": -0.08, "range": "0.17 eV, of values near zero", "signs": "differ"}, "energy_over_that_at_5.4_Å_eV": {"rev-vdW-DF2": -1.41, "RPBE": -1.4, "BEEF-vdW": -1.56, "r²SCAN+rVV10": -1.5, "range": "0.16 eV, 11% of their mean size", "signs": "agree"}, "in_rev-vdW-DF2": {"move_off_the_site_Å": 1.71, "height_over_the_clean_face's_outermost_atoms_Å": -0.06, "nearest_neighbours_Å": {"Ti": [1.93, 1.93]}, "bader_charge_e": -0.5, "largest_move_of_a_film_atom_Å": 0.21, "it_and_its_neighbours_Å": "H 0.00 0.00 -0.06; Ti -0.93 -1.38 -1.04; Ti 0.96 1.36 -1.04"}}, {"site_under_the_outermost_atoms_Å": 0.3, "sublattice": "B", "the_guest_lies": "at the side of the vacancy, whose own cost these energies include", "formation_energy_eV": {"rev-vdW-DF2": 0.46, "RPBE": 0.44, "BEEF-vdW": 0.5, "r²SCAN+rVV10": 0.35, "range": "0.15 eV, 34% of their mean size", "signs": "agree"}, "energy_over_that_at_5.1_Å_eV": {"rev-vdW-DF2": -1.4, "RPBE": -1.47, "BEEF-vdW": -1.54, "r²SCAN+rVV10": -1.53, "range": "0.14 eV, 9% of their mean size", "signs": "agree"}, "in_rev-vdW-DF2": {"move_off_the_site_Å": 2.4, "height_over_the_clean_face's_outermost_atoms_Å": 0.34, "nearest_neighbours_Å": {"Si": [1.64], "Ti": [1.96]}, "bader_charge_e": -0.58, "largest_move_of_a_film_atom_Å": 0.1, "it_and_its_neighbours_Å": "H 0.00 0.00 0.34; Si -0.08 -1.53 -0.27; Ti -0.67 0.87 -1.28"}}, {"site_under_the_outermost_atoms_Å": 5.1, "sublattice": "B", "the_guest_lies": "at the side of the vacancy, whose own cost these energies include", "formation_energy_eV": {"rev-vdW-DF2": 1.86, "RPBE": 1.91, "BEEF-vdW": 2.04, "r²SCAN+rVV10": 1.88, "range": "0.18 eV, 9% of their mean size", "signs": "agree"}, "in_rev-vdW-DF2": {"move_off_the_site_Å": 1.03, "height_over_the_clean_face's_outermost_atoms_Å": -4.43, "nearest_neighbours_Å": {"Si": [1.69], "Ti": [1.87]}, "bader_charge_e": -0.51, "largest_move_of_a_film_atom_Å": 0.12, "it_and_its_neighbours_Å": "H 0.00 0.00 -4.43; Si -0.88 -1.13 -3.53; Ti -1.34 1.31 -4.44"}}, {"site_under_the_outermost_atoms_Å": 5.4, "sublattice": "A", "the_guest_lies": "at the side of the vacancy, whose own cost these energies include", "formation_energy_eV": {"rev-vdW-DF2": 1.47, "RPBE": 1.5, "BEEF-vdW": 1.65, "r²SCAN+rVV10": 1.42, "range": "0.23 eV, 15% of their mean size", "signs": "agree"}, "in_rev-vdW-DF2": {"move_off_the_site_Å": 1.16, "height_over_the_clean_face's_outermost_atoms_Å": -5.39, "nearest_neighbours_Å": {"Ti": [2.0, 2.02, 2.02], "Si": [2.34, 2.39]}, "bader_charge_e": -0.46, "largest_move_of_a_film_atom_Å": 0.31, "it_and_its_neighbours_Å": "H 0.00 0.00 -5.39; Ti -0.29 -0.58 -7.28; Ti 1.06 -1.48 -4.50; Ti -1.62 0.35 -4.23; Si 2.14 -0.04 -6.32; Si 0.92 0.81 -3.34"}}], "run_times": ["rev-vdW-DF2 single points on a crystal at several volumes in VASP, 2 runs (2 to 6 atoms): 395 to 1,139 s each on 16 vCPUs (AMD EPYC).", "RPBE single points on a crystal at several volumes in VASP, 2 runs (2 to 6 atoms): 23 to 303 s each on 16 vCPUs (AMD EPYC, Intel Xeon).", "BEEF-vdW single points on a crystal at several volumes in VASP, 2 runs (2 to 6 atoms): 395 to 1,017 s each on 16 vCPUs (AMD EPYC).", "r²SCAN+rVV10 single points on a crystal at several volumes in VASP, 2 runs (2 to 6 atoms): 367 to 1,072 s each on 16 vCPUs (AMD EPYC).", "a search with the learned potential PET-MAD, 5 runs (72 atoms): 36 to 61 s each on 16 vCPUs (AMD EPYC, Intel Xeon).", "rev-vdW-DF2 relaxation of a slab in VASP, with the learned potential PET-MAD choosing the steps, 10 runs (72 atoms): 393 to 1,047 s each on 16 vCPUs (AMD EPYC, Intel Xeon).", "rev-vdW-DF2 single point on a slab in VASP, with Bader's charges by critic2, 7 runs (72 atoms): 879 to 1,473 s each on 16 vCPUs (AMD EPYC, Intel Xeon).", "RPBE, BEEF-vdW and r²SCAN+rVV10 single points on a slab in VASP, 5 runs (72 atoms): 3,275 to 4,991 s each on 16 vCPUs (AMD EPYC, Intel Xeon).", "rev-vdW-DF2 test for spin in VASP, 5 runs (72 atoms): 628 to 1,145 s each on 16 vCPUs (AMD EPYC, Intel Xeon).", "rev-vdW-DF2 relaxation of a molecule, and its single points in four functionals, in VASP (2 atoms): 132 s on 16 vCPUs (AMD EPYC)."]}